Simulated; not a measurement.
{"material": "amorphous SiO₂/largely crystalline HfO₂ with an oxide layer of 75% Li and 25% Sr", "family": "dipole layers between amorphous silica and largely crystalline hafnia", "design": {"dopant": "Sr", "codopant": "Li", "share": 75}, "added_cations_1e14_per_cm2": {"Li": 5.44, "Sr": 1.81}, "method": "Learned potentials made this structure. NEP89 quenched the two films, and PET-MAD relaxed them, and then, with every mass set to 25 u, melted the middle of the stack at 5000 K, held it at 3200 K for 4.5 ps, cooled it to 1400 K in 9 ps and then to 100 K, and relaxed it. r²SCAN at 500 eV (PAW, Γ point, dipole correction) then relaxed it for up to 12 steps, towards 0.12 eV/Å. Atoms tagged 0 stayed where the potentials put them, and those tagged 2 moved as one body. The undoped stacks' and crystalline oxides' values were calculated beforehand in the DFT code, with the same PAW files. A threshold shift is the vacuum step of a blank, which is the same stack with a layer of HfO₂, less this stack's.", "check_against_measurements": "This method missed its check: for six elements, differences between mean shifts were 0.32 V off, where 0.25 was allowed and predicting no change gives 0.44. That supports a large change's direction, and not its size. The other quantities are unchecked. No measured shift was compared for Li. Measured with Sr alone, in other stacks: the most negative of five caps of unknown dose (Kirsch et al., Applied Physics Letters, 2008), whose shifts were 0.25 to 0.6 V in size (Sivasubramani et al., VLSI Symposium 2007).", "limits": "There is no silicon channel, gate metal or fixed charge, and the layer was put at the interface by hand. The potentials have no explicit long-range electrostatics. PET-MAD's energies favour large dipoles more than r²SCAN's do, so it probably exaggerates differences between layers. The slab's free faces can set its gap. The melt's height is fixed by an assumed volume for each oxide, which the added thickness mostly repeats.", "note": "This is one small glass. Its step scatters from glass to glass by 0.6 to 1.2 V, depending on the layer, so only the mean of many is a prediction. A state's shares are as the DFT code divides it among the atoms, and another division would give other shares.", "zero_of_the_shifts": "The blank only adds HfO₂ to HfO₂, which should shift nothing, yet its vacuum step lies 0.26 ± 0.05 V from that of the stack with no layer, for an unknown cause. So the zero of these shifts is unsure by about that much, and those from the blank were mostly more negative than the measured ones.", "threshold_shift_of_all_cells_V": {"mean": -1.035, "standard_error": 0.076, "cells": 128, "mean_from_the_stack_with_no_layer": -0.77}, "r2SCAN": {"vacuum_step_hafnia_less_silica_eV": 0.227, "slab_gap_eV": 3.762, "highest_filled_state_shares": {"Si": 0.0, "O": 0.95, "Hf": 0.04, "Li": 0.0, "Sr": 0.0}, "lowest_empty_state_shares": {"Si": 0.28, "O": 0.64, "Hf": 0.01, "Li": 0.07, "Sr": 0.0}, "threshold_shift_V": -1.078, "largest_force_left_eV_per_angstrom": 0.407, "dopants": {"Li": {"effective_coordination_number": 2.74, "oxygen_bond_angstrom": 1.902, "share_of_its_oxygens_on_Si": 0.56, "share_of_its_oxygens_on_Hf": 0.72}, "Sr": {"effective_coordination_number": 5.08, "oxygen_bond_angstrom": 2.513, "share_of_its_oxygens_on_Si": 0.45, "share_of_its_oxygens_on_Hf": 0.82}}, "Si_O_Si_bridges": 40, "oxygens_on_one_Si": 15, "O_O_bonds": 0}, "structure_from_the_learned_potentials": {"cell_angstrom": [10.5, 10.5, 28.0], "elements": "Si O Si O O O O O O Si O O O O Si Si O Si O Si O O O O Si O Si Si O O Si O O Si Si Si O O O Si O Si O O O Si Si Si Si O O O O O O O O O O O Si Si O O Si O O Si O O O O O O O Hf Hf O O Hf O O O Hf O O Hf O Hf O O Hf O Hf O O Hf Hf O O Hf O O Hf O O O O Hf Hf Hf O O O O O Hf O Hf O O O O O O O O Hf Hf O O O Hf Hf Hf O O O O O O Hf Hf O Li Li Sr O O Sr Li Li Li O O Li O", "tags": "0001010000110101000111100111100111110110010100100001100100011101111000111121211111212121212121111122121121212222111221222221121112212212122212221111111111111", "positions_angstrom": [[9.522, 5.212, 6.501], [1.116, 10.161, 7.712], [8.882, 2.516, 6.494], [2.734, 9.239, 11.935], [2.77, 6.05, 5.669], [8.453, 1.95, 13.016], [8.828, 3.955, 5.717], [6.67, 3.954, 9.067], [2.35, 8.626, 5.786], [1.227, 9.735, 6.122], [1.98, 5.656, 12.783], [9.893, 5.348, 12.52], [7.623, 1.512, 6.227], [4.246, 8.421, 10.042], [9.323, 7.994, 6.441], [3.324, 4.433, 9.256], [2.025, 3.406, 5.406], [4.542, 7.228, 8.952], [2.175, 1.933, 7.457], [3.748, 9.329, 13.287], [8.968, 1.227, 10.586], [0.666, 1.901, 9.407], [0.356, 2.69, 11.794], [5.944, 7.46, 8.133], [6.15, 8.318, 6.753], [3.054, 0.12, 13.962], [0.595, 6.153, 13.366], [10.434, 8.057, 9.461], [2.642, 0.163, 9.703], [8.635, 5.38, 7.869], [1.447, 2.0, 6.0], [7.166, 9.926, 10.784], [6.15, 2.061, 11.035], [9.913, 5.804, 16.006], [9.218, 5.634, 11.104], [0.56, 3.26, 10.261], [1.71, 0.561, 5.279], [4.24, 3.156, 9.601], [0.546, 5.481, 14.872], [3.375, 7.465, 6.237], [9.518, 6.581, 5.658], [9.652, 1.522, 12.042], [7.717, 8.217, 6.333], [4.187, 5.789, 9.638], [3.365, 7.484, 7.862], [2.111, 4.739, 6.382], [2.754, 9.132, 10.326], [8.258, 4.146, 8.844], [6.875, 0.624, 7.393], [3.033, 4.495, 7.678], [9.944, 7.774, 7.947], [7.854, 9.831, 13.742], [9.594, 4.182, 10.057], [5.924, 9.937, 6.846], [8.842, 2.826, 8.092], [9.673, 9.354, 10.009], [4.935, 7.755, 5.782], [0.576, 4.932, 6.881], [10.242, 9.147, 5.752], [1.529, 8.256, 9.756], [8.402, 10.349, 9.87], [5.787, 2.625, 9.588], [5.98, 1.523, 8.386], [10.026, 6.768, 10.326], [6.93, 5.307, 15.731], [7.662, 5.582, 11.063], [0.131, 7.711, 13.455], [1.67, 0.915, 8.609], [10.326, 1.927, 6.122], [8.086, 10.448, 8.238], [1.864, 4.194, 10.037], [5.255, 9.616, 12.731], [4.714, 8.692, 18.152], [8.529, 5.314, 15.309], [1.419, 4.781, 22.717], [3.718, 8.327, 16.406], [8.424, 6.226, 21.186], [3.728, 8.041, 14.264], [6.817, 3.934, 16.604], [10.218, 7.428, 18.456], [2.131, 9.16, 16.966], [1.626, 0.984, 19.073], [6.667, 2.391, 20.711], [0.787, 0.22, 17.303], [1.412, 2.338, 22.654], [2.43, 1.382, 16.61], [3.168, 3.634, 22.293], [3.374, 6.317, 16.73], [6.669, 3.641, 22.297], [1.468, 6.456, 19.066], [4.922, 10.032, 22.713], [3.209, 5.396, 18.493], [10.166, 7.633, 20.696], [6.571, 7.436, 18.471], [7.28, 1.376, 17.787], [7.25, 9.164, 17.907], [9.745, 9.419, 14.034], [3.235, 2.146, 18.355], [6.672, 10.36, 20.9], [8.425, 10.038, 22.711], [5.8, 10.49, 17.629], [3.172, 5.105, 20.901], [10.217, 5.037, 17.388], [6.522, 3.083, 18.408], [10.168, 10.36, 20.89], [1.912, 3.762, 18.506], [3.167, 2.384, 20.705], [8.32, 3.693, 18.983], [4.922, 0.975, 21.191], [10.172, 8.887, 22.279], [1.42, 0.972, 21.178], [10.16, 2.387, 20.699], [9.9, 7.366, 16.412], [10.459, 0.24, 12.637], [8.413, 6.673, 19.035], [8.42, 2.345, 22.663], [4.922, 6.223, 21.19], [4.527, 3.782, 18.619], [3.173, 8.886, 22.283], [6.682, 7.639, 20.704], [3.175, 7.632, 20.701], [3.174, 10.356, 20.893], [4.916, 4.784, 22.721], [4.767, 0.905, 19.136], [6.503, 6.596, 16.631], [1.421, 7.59, 22.649], [5.793, 1.54, 14.079], [6.689, 0.772, 12.571], [10.249, 3.448, 18.647], [8.431, 7.595, 22.662], [6.671, 5.111, 20.908], [4.883, 1.919, 16.89], [8.42, 0.979, 21.185], [1.421, 6.218, 21.182], [3.957, 1.579, 15.125], [4.915, 2.341, 22.667], [10.127, 2.0, 17.399], [4.927, 7.591, 22.66], [8.421, 4.789, 22.718], [10.17, 5.105, 20.897], [4.942, 6.28, 19.139], [6.677, 8.888, 22.289], [10.167, 3.635, 22.289], [1.423, 10.032, 22.704], [7.021, 4.97, 12.761], [3.251, 9.02, 19.341], [8.353, 2.019, 15.677], [6.14, 5.26, 14.334], [3.159, 3.096, 14.251], [3.744, 5.431, 14.437], [5.838, 8.787, 11.15], [1.776, 3.723, 13.2], [1.817, 0.433, 12.64], [10.172, 10.497, 15.548], [10.347, 9.328, 18.378], [6.246, 9.171, 14.543], [5.04, 9.877, 15.84]]}, "structure_after_r2SCAN": {"cell_angstrom": [10.5, 10.5, 28.0], "elements": "Si O Si O O O O O O Si O O O O Si Si O Si O Si O O O O Si O Si Si O O Si O O Si Si Si O O O Si O Si O O O Si Si Si Si O O O O O O O O O O O Si Si O O Si O O Si O O O O O O O Hf Hf O O Hf O O O Hf O O Hf O Hf O O Hf O Hf O O Hf Hf O O Hf O O Hf O O O O Hf Hf Hf O O O O O Hf O Hf O O O O O O O O Hf Hf O O O Hf Hf Hf O O O O O O Hf Hf O Li Li Sr O O Sr Li Li Li O O Li O", "tags": "0001010000110101000111100111100111110110010100100001100100011101111000111121211111212121212121111122121121212222111221222221121112212212122212221111111111111", "positions_angstrom": [[9.522, 5.212, 6.501], [1.116, 10.161, 7.712], [8.882, 2.516, 6.494], [2.67, 9.436, 11.873], [2.77, 6.05, 5.669], [8.426, 2.124, 12.902], [8.828, 3.955, 5.717], [6.67, 3.954, 9.067], [2.35, 8.626, 5.786], [1.227, 9.735, 6.122], [1.894, 6.122, 12.623], [9.855, 5.467, 12.47], [7.623, 1.512, 6.227], [4.248, 8.431, 10.04], [9.323, 7.994, 6.441], [3.34, 4.432, 9.251], [2.025, 3.406, 5.406], [4.542, 7.228, 8.952], [2.175, 1.933, 7.457], [3.672, 9.819, 13.166], [8.977, 1.328, 10.504], [0.688, 1.919, 9.388], [0.379, 2.723, 11.767], [5.944, 7.46, 8.133], [6.15, 8.318, 6.753], [3.012, 0.729, 13.588], [0.466, 6.521, 13.194], [10.468, 8.11, 9.443], [2.713, 0.198, 9.625], [8.635, 5.38, 7.869], [1.447, 2.0, 6.0], [7.233, 9.972, 10.815], [6.144, 2.097, 11.005], [9.783, 6.647, 15.746], [9.266, 5.665, 11.01], [0.581, 3.266, 10.25], [1.71, 0.561, 5.279], [4.24, 3.151, 9.568], [0.448, 6.06, 14.781], [3.375, 7.465, 6.237], [9.518, 6.581, 5.658], [9.627, 1.594, 11.997], [7.717, 8.217, 6.333], [4.199, 5.789, 9.642], [3.365, 7.484, 7.862], [2.111, 4.739, 6.382], [2.77, 9.189, 10.297], [8.258, 4.146, 8.844], [6.875, 0.624, 7.393], [3.033, 4.495, 7.678], [9.944, 7.774, 7.947], [7.747, 10.034, 13.85], [9.669, 4.209, 10.002], [5.924, 9.937, 6.846], [8.842, 2.826, 8.092], [9.73, 9.427, 9.958], [4.935, 7.755, 5.782], [0.576, 4.932, 6.881], [10.242, 9.147, 5.752], [1.568, 8.304, 9.702], [8.438, 10.404, 9.875], [5.789, 2.636, 9.566], [5.98, 1.523, 8.386], [10.105, 6.807, 10.289], [6.76, 6.188, 15.377], [7.723, 5.565, 10.803], [-0.085, 8.035, 13.18], [1.67, 0.915, 8.609], [10.326, 1.927, 6.122], [8.086, 10.448, 8.238], [1.909, 4.203, 10.089], [5.158, 9.956, 12.572], [4.594, 9.594, 18.006], [8.371, 6.27, 15.061], [1.228, 5.755, 22.394], [3.495, 9.112, 16.293], [8.233, 7.2, 20.864], [3.475, 8.659, 14.262], [6.595, 4.883, 16.324], [10.06, 8.336, 18.184], [1.945, 9.976, 16.938], [1.425, 1.924, 18.758], [6.476, 3.364, 20.388], [0.606, 1.104, 17.007], [1.221, 3.311, 22.331], [2.31, 2.161, 16.264], [2.977, 4.607, 21.97], [3.175, 7.117, 16.537], [6.478, 4.614, 21.975], [1.299, 7.388, 18.78], [4.731, 11.005, 22.391], [3.02, 6.233, 18.275], [9.975, 8.607, 20.373], [6.384, 8.348, 18.14], [7.115, 2.204, 17.62], [7.031, 9.949, 17.149], [9.62, 9.649, 14.211], [3.042, 3.018, 17.994], [6.481, 11.334, 20.577], [8.234, 11.012, 22.388], [5.585, 11.378, 17.338], [2.981, 6.078, 20.579], [9.986, 6.116, 17.244], [6.342, 3.958, 18.09], [9.977, 11.333, 20.567], [1.707, 4.644, 18.144], [2.976, 3.357, 20.383], [8.133, 4.608, 18.64], [4.731, 1.948, 20.868], [9.981, 9.861, 21.957], [1.229, 1.945, 20.856], [9.97, 3.361, 20.377], [9.846, 8.29, 15.944], [10.338, 0.287, 12.585], [8.214, 7.657, 18.7], [8.229, 3.319, 22.34], [4.731, 7.196, 20.867], [4.334, 4.635, 18.267], [2.982, 9.859, 21.961], [6.491, 8.612, 20.382], [2.984, 8.605, 20.378], [2.983, 11.33, 20.57], [4.725, 5.757, 22.399], [4.544, 1.82, 18.826], [6.281, 7.556, 16.179], [1.23, 8.564, 22.326], [5.852, 1.942, 13.995], [6.66, 0.907, 12.597], [10.058, 4.364, 18.337], [8.24, 8.568, 22.339], [6.48, 6.085, 20.585], [4.786, 2.734, 16.555], [8.229, 1.952, 20.862], [1.23, 7.191, 20.86], [3.919, 2.193, 14.792], [4.724, 3.314, 22.344], [9.964, 2.926, 17.067], [4.736, 8.565, 22.337], [8.23, 5.762, 22.395], [9.98, 6.078, 20.574], [4.806, 7.147, 18.803], [6.486, 9.862, 21.967], [9.976, 4.608, 21.966], [1.232, 11.005, 22.381], [6.731, 5.47, 12.399], [3.008, 10.02, 19.034], [8.214, 2.558, 15.382], [6.006, 6.051, 13.97], [3.354, 3.749, 13.839], [3.586, 6.089, 14.355], [5.809, 8.958, 11.166], [2.106, 4.246, 12.619], [1.622, 0.587, 12.413], [10.042, 11.212, 15.296], [10.057, 10.235, 18.034], [6.554, 9.346, 15.362], [4.723, 10.646, 15.648]]}, "run_times": ["melt and quench of 2 cells with the learned potential PET-MAD, 64 runs (157 atoms): 3,216 to 5,076 s each on 4 vCPUs (AMD EPYC).", "r²SCAN relaxation, 128 runs (157 atoms): 80 to 782 s each on 16 vCPUs (AMD EPYC, Intel Xeon).", "HSE06 single point, 4 runs (157 atoms): 375 to 654 s each on 16 vCPUs (AMD EPYC)."]}